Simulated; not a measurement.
{"formula": "CuHg2GaS4", "space_group": "I-4", "property": "band gap", "method": {"name": "HSE06, without phonons or spin–orbit coupling, but for the values that name the coupling", "program": "dft", "known_error": "In our tests on 80 compounds of Cu or Ag, HSE06 missed the measured gap by 0.35 eV on average, and was usually too narrow."}, "notes": ["The change that spin–orbit coupling makes to the gap is from HSE06 made self-consistent with it.", "The remaining notes are on the crystal's structure and ground state.", "The ground state's two gaps alone don't show whether spin–orbit coupling has inverted the bands."], "structure": {"cell": {"a": 5.661, "c": 10.972}, "sites": [["Cu", "2a", 0, 0, 0], ["Hg", "2b", 0, 0, 0.5], ["Hg", "2c", 0, 0.5, 0.25], ["Ga", "2d", 0, 0.5, 0.75], ["S", "8g", 0.2075, 0.2506, 0.8758]], "relaxed_in": "r²SCAN", "starting_structure": "a calculated one from the Alexandria database"}, "values": {"band_gap_eV": 0.98, "gap_type": "direct", "valence_top_at": "Γ", "conduction_bottom_at": "Γ", "least_direct_gap_eV": 0.98, "band_gap_with_spin_orbit_eV": 0.97, "least_direct_gap_with_spin_orbit_eV": 0.97}, "ground_state": {"method": "r²SCAN", "program": "dft", "energy_above_hull_meV_per_atom": 17, "band_gap_eV": 0.18, "band_gap_with_spin_orbit_eV": 0.14, "magnetic_order": "none"}, "run_times": {"this_property": ["HSE06 single point, 2 runs (8 atoms, 5×5×5 k-mesh): 35 to 49 s each on 16 vCPUs (AMD EPYC).", "HSE06 single point with band energies (8 atoms, 5×5×5 k-mesh, bands at 3 k-points): 49 s on 16 vCPUs (AMD EPYC).", "HSE06+SOC single point (8 atoms, 5×5×5 k-mesh): 4.3 min on 16 vCPUs (AMD EPYC).", "HSE06+SOC single point with band energies (8 atoms, 5×5×5 k-mesh, bands at 3 k-points): 2.6 min on 32 vCPUs (AMD EPYC).", "Together these used 3.1 vCPU-hours."]}}